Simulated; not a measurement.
{"formula": "ZnWO4", "space_group": "P2/c", "property": "relaxed structure and ground state", "method": {"name": "r²SCANh", "program": "dft", "in_general": "The crystal is relaxed with density functional theory in a plane-wave PAW code, using r²SCANh, a hybrid of r²SCAN with a tenth of exact exchange, with spin. DFT starts from a learned potential's guess (PET-MAD or PET-OMat) where that lies near the starting structure, and from the starting structure too where the guess goes far. A few collinear magnetic orders are tried wherever a moment survives, and the relaxation keeps the starting symmetry unless such an order lowers it. All this is at 0 K, for perfectly ordered crystals, without zero-point energy, spin–orbit coupling, a Hubbard U or long-range dispersion forces. Here r²SCAN relaxes each crystal first and searches its magnetic orders. r²SCANh then relaxes it again on a coarser k-mesh, and its energy is corrected to the usual mesh by the change that r²SCAN shows between the two. That leaves an error of about 2 meV per atom in an insulator, and up to 20 in a metal. Where both functionals give a crystal no moments and a gap of over 0.15 eV, and r²SCAN shows that the coarser mesh displaces its structure, that is corrected in the same way."}, "structure": {"cell": {"a": 4.669, "b": 5.712, "c": 4.901, "beta": 90.59}, "sites": [["Zn", "2e", 0, 0.1801, 0.25], ["W", "2f", 0.5, 0.6831, 0.25], ["O", "4g", 0.2443, 0.1244, 0.5974], ["O", "4g", 0.2838, 0.3942, 0.0632]], "relaxed_in": "r²SCANh", "starting_structure": "a measured one from the Crystallography Open Database", "before_relaxation": {"space_group": "P2/c", "cell": {"a": 4.699, "b": 5.729, "c": 4.937, "beta": 90.61}, "sites": [["Zn", "2e", 0, 0.184, 0.25], ["W", "2f", 0.5, 0.6826, 0.25], ["O", "4g", 0.2435, 0.1223, 0.6004], ["O", "4g", 0.2831, 0.3949, 0.0637]]}}, "values": {"volume_Å3_per_atom": 10.89, "density_g_per_cm3": 7.96, "formation_energy_eV_per_atom": -2.129, "band_gap_eV": 4.2, "least_direct_gap_eV": 4.24, "magnetic_order": "none"}, "measured": ["Measured at 293 K: a = 4.699 Å, b = 5.729 Å, c = 4.937 Å and β = 90.61° (Acta Chemica Scandinavica, 1999; COD 1520641). The relaxed volume is 1.7% smaller. In the measured cell, the relaxed fractional coordinates put every atom within 0.03 Å of its measured place."], "notes_on_the_results": {"notes": ["Relaxed ZnWO₄: space group P2/c, 12 atoms in the primitive cell, 10.89 Å³ per atom, 7.96 g/cm³", "Neighbours: Zn has 6 O (2 at 2.03, 2 at 2.06 and 2 at 2.21 Å) [ZnO₆ octahedron, angles 76 to 106°]. W has 6 O (2 at 1.78, 2 at 1.90 and 2 at 2.14 Å) [WO₆ octahedron, uneven bonds, angles 74 to 104°]. O1 has 1 W at 1.78 Å and 2 Zn at 2.06 and 2.21 Å. O2 has 2 W at 1.90 and 2.14 Å and 1 Zn at 2.03 Å. The shortest Zn–Zn distance is 3.20 Å, W–W 3.22 Å and Zn–W 3.46 Å.", "Formation energy: −2.129 eV per atom, from hcp Zn (space group P6_3/mmc), bcc W (space group Im-3m) and O₂ molecules.", "Magnetism: no moments.", "r²SCAN had relaxed the crystal to 10.96 Å³ per atom.", "Band gap (r²SCANh): 4.20 eV, indirect, from a point near k = (0.01, 0.17, 0.28) to the zone-boundary point k = (0, 0.5, 0). The least direct gap is 4.24 eV, at the zone-boundary point k = (0, 0.5, 0). On this structure r²SCAN's gap is 3.34 eV, and its least direct gap is 3.39 eV. Here k is in the reciprocal axes of the conventional cell."]}, "run_times": {"this_calculation": ["r²SCAN single point, 4 runs (12 atoms): from 3 s (36 k-points) to 16 s (72 k-points, spin-polarised) on 4 vCPUs (Intel Xeon), summing to 43 s.", "r²SCAN relaxation (12 atoms, 72 k-points, 8 steps): 29 s on 4 vCPUs (Intel Xeon).", "r²SCANh relaxation (12 atoms, 36 k-points, 5 steps): 70 s on 16 vCPUs (Intel Xeon).", "r²SCAN single point with band energies (12 atoms, 72 k-points, bands at 139 k-points): 13 s on 16 vCPUs (Intel Xeon).", "r²SCAN single point with band energies, 2 runs (12 atoms, 72 k-points): 6 s (bands at 15 k-points) and 9 s (bands at 49 k-points) on 4 vCPUs (Intel Xeon).", "r²SCANh single point with band energies (12 atoms, 48 k-points, bands at 5 k-points): 29 s on 16 vCPUs (Intel Xeon).", "Together these used 36 vCPU-minutes."]}}